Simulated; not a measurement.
{"formula": "CdSiP2", "space_group": "I-42d", "property": "the electronic and static permittivities, Born charges and optical vibrations at Γ", "method": {"name": "the dielectric response, starting from the crystal as relaxed in LDA", "program": "our DFT code", "run_in": "LDA", "as_run": ["Our DFT code calculated the response to a field and the vibrations at Γ by perturbation theory in LDA, for the relaxed crystal. The k-mesh may be coarse for the vibrations. It wasn't refined further, since a small error in their forces would change the static permittivity by under 4%."], "by_quantity": ["birefringence: LDA, of the electrons alone, at long wavelengths; in size", "refractive index: LDA, of the electrons alone, at long wavelengths"], "in_general": "Perturbation theory gives the electronic permittivity and, except in most magnets, the Born charges. Where it can't take the ground state's functional, another stands in. Harmonic vibrations give the ions' part. Against measurements, r²SCAN's electronic permittivity was typically 5% off (HSE06's 2%), at worst 31% high or 66% low, and the top frequency 3%. Across 120 crystals, r²SCAN's static permittivity was typically 4% off below 20, and 21% above. Our DFT code gives the electrons' response and force constants. A repeat uses VASP. Our own scripts take slopes where runs give only forces or Berry phases, impose symmetry and sum rules, find the modes, and apply Gonze and Lee's formulas.", "caveats": ["In our tests r²SCAN's ε∞ was 7% above measurement in GaAs, but 29% in Cu₂O, whose band edge has d states."]}, "notes": ["Our DFT code calculated the response to a field and the vibrations at Γ by perturbation theory in LDA, for the relaxed crystal. The k-mesh may be coarse for the vibrations. It wasn't refined further, since a small error in their forces would change the static permittivity by under 4%."], "caution": "Some of these results are doubtful; see the notes after them.", "structure": {"cell": {"a": 5.587, "c": 10.457}, "sites": [["Cd", "4a", 0, 0, 0], ["Si", "4b", 0, 0, 0.5], ["P", "8d", 0.291, 0.25, 0.125]], "relaxed_in": "LDA", "starting_structure": "a calculated one from the Open Quantum Materials Database"}, "values": {"electronic_permittivity": 11.16, "static_permittivity": 13.3, "refractive_index": 3.341, "birefringence": 0.034, "lowest_optical_vibration_at_Γ_in_cm⁻¹": 66, "highest_vibration_at_Γ_without_the_longitudinal_shift_in_cm⁻¹": 482, "highest_vibration_at_Γ_with_the_longitudinal_shift_in_cm⁻¹": 503}, "notes_on_the_results": {"notes": ["Electronic permittivity ε∞, with the ions held: 11.24 in the plane of a and b and 11.01 along c, with a mean of 11.16. Well below the gap and above the vibrations, the mean gives a refractive index of 3.341, and the birefringence is 0.034, with the lower index for a field along c. In LDA, whose gaps are usually too narrow, the least direct gap is only 1.20 eV, so the index and the figures that follow from it may be too large. In our tests r²SCAN's ε∞ was 7% above measurement in GaAs, but 29% in Cu₂O, whose band edge has d states.", "Born charges in e, as means over directions: Cd +1.81 (principal values +1.52, +1.95 and +1.95), Si +2.31, P −2.06 (principal values −2.42, −2.03 and −1.73).", "Static permittivity, with the ions free and the cell held: 13.4 in the plane of a and b and 13.0 along c, with a mean of 13.3. Of the 2.10 that the ions add to the mean, 0.57 comes from the vibration at 481 cm⁻¹ (kinetic energy 53% Si and 47% P), 0.34 from that at 301 cm⁻¹ (85% P) and 0.31 from that at 154 cm⁻¹ (35% P, 34% Si and 31% Cd). The polar vibrations' mean frequency, weighted by what each adds and taken over inverse squares, is 280 cm⁻¹. That leaves out those under 154 cm⁻¹, which together add only 0.06.", "Optical vibrations at Γ, without the longitudinal shift, in cm⁻¹: 66* (×2), 89, 110*, 154* (×2), 244* (×2), 292* (×2), 301*, 302, 307, 326, 378, 449, 449* (×2), 481* (×2), 482*. Those marked * are infrared-active. The lowest one's kinetic energy is 81% Cd and 17% P, and the highest one's 54% P and 46% Si. With the field that a long polar wave brings, the highest frequency in any direction is 503 cm⁻¹."], "on_the_method": {"caveats": ["In LDA, whose gaps are usually too narrow, the least direct gap is only 1.20 eV, so the index and the figures that follow from it may be too large."]}}, "run_times": {"this_calculation": ["Our DFT code, LDA DFPT Γ-point phonons, permittivity and Born charges with their ground state (8 atoms, 147 k-points, 147-point k-mesh for the density and further k-points of its own for the field's response): 15 s on 16 vCPUs (AMD EPYC)."]}}